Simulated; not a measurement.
{"formula": "Np2Rh2In", "space_group": "P4/mbm", "property": "altermagnetism and spin splitting", "method": {"name": "r²SCAN", "program": "dft", "known_error": "Its classing of a given order agreed with a second analysis for all 137 antiferromagnets in our tests, so it is as sure as the calculated order and structure."}, "notes": ["These values belong to the calculated collinear order, which may well not be the real one, and another order would have others.", "The values leave out spin–orbit coupling.", "The remaining notes are on the crystal's structure and ground state.", "A partly filled 5f shell has several states in r²SCAN, and a calculation can end in one that is up to 0.1 eV per atom above the lowest, with another gap and another ranking of the magnetic orders. In our tests, r²SCAN's volumes for metals with moments on uranium, plutonium or americium ran from 6% too small to 15% too large.", "The moments on neptunium are the spins alone, without the orbital moment, which opposes the spin and is usually as large or larger. The real moments on neptunium, and their order, may be quite different, and in many such metals they vanish.", "DFT can miss strong correlation in the 5f bands of neptunium, so the real states at the Fermi level may be quite different.", "r²SCAN can give a metal moments that are too large, or that the real one lacks, and can choose the wrong order."], "caution": "The crystal's structure or ground state is in some doubt; see the notes after the results.", "values": {"is_altermagnet": false, "largest_spin_moment_within_a_sphere_μB": 3.42, "best_other_order_less_best_altermagnet_meV_per_magnetic_atom": -160}, "structure": {"cell": {"a": 7.533, "c": 3.774}, "sites": [["Np", "4g", 0.167, 0.667, 0], ["Rh", "4h", 0.3627, 0.8627, 0.5], ["In", "2b", 0, 0, 0.5]], "relaxed_in": "r²SCAN", "starting_structure": "a calculated one from the Materials Project"}, "ground_state": {"method": "r²SCAN", "program": "dft", "energy_above_hull_meV_per_atom": 0, "magnetic_order": "antiferromagnetic"}, "notes_on_the_results": {"notes": ["In the calculated order, spins are opposed in all of the Np–Np pairs at 3.56 Å and in all at 3.77 Å. The real crystal's pattern can be another.", "It isn't an altermagnet, since a translation takes one spin's atoms to the other's, which makes the two spins' bands the same at every k-point. Of the orders that were searched, the best altermagnet lies 160 meV per Np higher. That compares the best order of each sort on the structure and k-points of the search's rougher runs, and so leaves out what each gains by relaxing.", "The remaining notes are on the crystal's structure and ground state.", "In its magnetic order, a distortion shifts atoms by up to 0.07 Å, which is averaged out in the structure that is given."]}}